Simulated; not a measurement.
{"formula": "Y(SeH)Se", "space_group": "Pmn2_1", "property": "effective masses", "method": {"name": "r²SCAN+rVV10 without spin–orbit coupling or phonons, as the bare bands' conductivity masses, averaged over each edge's carriers at 300 K", "program": "The DFT code and BoltzTraP2 26.3.1", "known_error": "In our tests against HSE06 with spin–orbit coupling, r²SCAN's mean masses were 8% off for the electrons of 12 semiconductors and 13% off for the holes of nine, which were mostly too light."}, "notes": ["The layers lie in the ac plane.", "A carrier's mass is the harmonic mean over directions.", "The distance to the next band is the least at one k-point, among the states within 0.1 eV of the edge.", "Coordinates of k are in the reciprocal axes of the conventional cell.", "The remaining notes are on the crystal's structure and ground state.", "The gap in r²SCAN+rVV10 is typically 20 to 30% too narrow, by our tests."], "values": {"electron_mass_mₑ": 0.95, "electron_masses_by_direction_mₑ": {"along c": 0.58, "along a": 0.93, "along b": 3.0}, "electron_mass_within_layers_mₑ": 0.71, "electron_density_of_states_mass_mₑ": 1.8, "effective_density_of_conduction_states_at_300_K_per_cm3": 6e+19, "conduction_bottom_at": "near k = (0.38, 0, 0)", "distance_to_the_next_conduction_band_eV": 0.0, "hole_mass_mₑ": 0.92, "hole_masses_by_direction_mₑ": {"along b": 0.59, "along c": 1.2, "along a": 1.3}, "hole_mass_within_layers_mₑ": 1.3, "hole_density_of_states_mass_mₑ": 1.3, "effective_density_of_valence_states_at_300_K_per_cm3": 3.7e+19, "valence_top_at": "Γ", "distance_to_the_next_valence_band_eV": 0.0}, "structure": {"cell": {"a": 4.153, "b": 8.252, "c": 5.63}, "sites": [["Y", "2a", 0, 0.1354, 0], ["H", "2a", 0, 0.5905, 0.2795], ["Se", "2a", 0, 0.11, 0.5013], ["Se", "2a", 0, 0.6247, 0.5362]], "relaxed_in": "r²SCAN+rVV10", "starting_structure": "a calculated one from the Alexandria database"}, "ground_state": {"method": "r²SCAN+rVV10", "program": "dft", "energy_above_hull_meV_per_atom": 37, "magnetic_order": "none"}, "run_times": {"this_property": ["r²SCAN+rVV10 single point with band energies, 2 runs (8 atoms, 48 k-points): 13 s (bands at 1 k-point) and 20 s (bands at 60 k-points) on 4 vCPUs (Intel Xeon).", "r²SCAN+rVV10 single point with band energies, 5 runs (8 atoms, 48 k-points): from 6 s (bands at 239 k-points) to 25 s (bands at 320 k-points) on 16 vCPUs, summing to 74 s.", "BoltzTraP2, band interpolation and Boltzmann transport (8 atoms, 4 bands, 709 irreducible k-points): 20 s on 4 vCPUs (AMD EPYC).", "Together these used 23 vCPU-minutes."]}}